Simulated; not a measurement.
{"subject": "Segregation of C as an interstitial to the coincidence interface of C54 TiSi2(001) with Si-terminated 3C-SiC(111)", "series": ["Guests as interstitials at the coincidence interface of C54 TiSi2(001) with Si-terminated 3C-SiC(111), in which the guest changes", "C as an interstitial at the interfaces of TiSi2 (C54), in which the other material or the faces that meet changes"], "method": "Plane-wave PAW r²SCAN, at a cutoff of 390 eV, with no spin–orbit coupling, zero-point energy or entropy. The periodic cell has 119 sites and one guest for every 0.59 nm² of the interface, 8.2 Å from its images. Its size is fixed, and its second interface, whose atoms are held, is 14.9 Å away across the TiSi2. The learned potential PET-MAD proposed forms at the interface from 66 starts. r²SCAN relaxed 6 of those forms, mostly the likeliest to be lowest. The perfect crystal, in a cell of 96 sites, was searched likewise. The potential also started the guest on the host's sites, with that atom pushed into a hole or onto the face, and in further holes. Forms that DFT found lower from those are included. Throughout, the perfect crystal included, the guest is an added atom. It may prefer another sort of site, which isn't compared here. A guest beside a vacancy wasn't tried, and a large one may lie lower there. Nor was it tried on the sites of the SiC or inside that, where it may lie lower. Relaxations ran to 0.015 eV/Å, looser than the program's default, on 6 k-points with a Gaussian smearing of 0.25 eV. Each energy is a single point on 39 k-points, at a smearing of 0.15 eV, with a search for lower electronic states, extrapolated to no smearing. In those the program solves a few k-points and interpolates to the rest, which isn't its default, and the search's trials take a coarser mesh. The other cells' meshes are about as dense. The other methods are such single points on r²SCAN's lowest structures, scaled to their own volume of TiSi2: PBEsol (390 eV, lengths × 0.996) and RPBE (390 eV, lengths × 1.0114). Neighbours are an element's atoms up to 1.25 times as far as its nearest. A segregation energy is a form's energy less that of the guest's lowest form in the perfect crystal, so a negative one means that the interface binds it. Whether the guest would dissolve or precipitate isn't tested.", "known_errors": "In our tests on 6 cases at interfaces, twice the area moved the lowest segregation energy by 0.04 eV on average (8% of the mean size, and at most 0.11 eV), and the change in the work of separation by 0.07 eV on average (8% of the mean size, and at most 0.18 eV). Harder searches on other potentials found a form over 0.05 eV lower, in the bulk or at the interface, in none of 20 random cases, and on the faces in 4 of 20. None of those tests had a compound wire or SiO2. An added guest in a conducting compound has many forms. ", "lab_check": "Too few measurements could be compared to pass or fail our segregation energies at interfaces. Against the only one, a loosely measured enthalpy at Al's interface with Al₂O₃, r²SCAN bound the guest too weakly, by 57% of the measured size.", "clean_interface": {"method": "r²SCAN", "surface_cells_of_wire_and_partner": [3, 7], "angle_between_their_shortest_lattice_vectors_deg": 10.7, "wire_strain_percent": 0, "partner_principal_strains_percent": [1.6, 1.0], "wire_thickness_A": 14.9, "partner_thickness_A": 10.3, "wire_atoms_in_a_full_layer": 9, "wire_atoms_added_at_the_interface": 0, "wires_outer_layers": [{"atoms": 9, "spacing_from_the_partners_first_layer_A": 2.26}], "pairs_across_the_interface": {"Si-C": {"shortest_A": 3.11}, "Si-Si": {"shortest_A": 2.36, "within_2.66_A": {"pairs_per_nm2": 10.2, "mean_A": 2.51}}, "Ti-C": {"shortest_A": 2.49, "within_2.83_A": {"pairs_per_nm2": 3.4, "mean_A": 2.57}}, "Ti-Si": {"shortest_A": 2.61, "within_3.25_A": {"pairs_per_nm2": 15.3, "mean_A": 2.81}}}, "work_of_separation_J_m2": 2.83, "parted_face": "The faces keep the interface's own arrangement or number of atoms, so they aren't both perfect.", "work_of_adhesion_against_a_perfect_face_J_m2": 2.8, "work_of_parting_one_layer_within_the_wire_J_m2": 2.85, "found_by": "learned potentials' searches over translations and the number of the wire's formula units, with the lowest forms relaxed in r²SCAN. The orientation and termination were chosen, and the interface was kept sharp.", "antisites": "The clean interface already has Ti on a site of the crystal's Si (0.8 Å from the plane) and Si on a site of the crystal's Ti (1.4 Å from the plane). Sites here are named by their atoms in the clean cell. So a guest or vacancy in such an atom's place is really on the other sublattice, and its binding includes that antisite's removal, while the other element in its place restores the crystal's order."}, "in_the_perfect_crystal": [{"form": "interstitial", "r²SCAN": {"nearest_site_of_the_clean_cell_A": 1.63, "guest_to_neighbours_A": {"Si": [1.92, 1.92, 2.01, 2.01], "Ti": [2.51, 2.51, 2.57, 2.58]}, "guest_Voronoi_volume_A3": 8.9, "largest_move_of_the_host_A": 0.31, "guest_Bader_charge_e": -2.71}}, {"form": "interstitial", "r²SCAN": {"nearest_site_of_the_clean_cell_A": 1.44, "guest_to_neighbours_A": {"Si": [1.78, 1.78], "Ti": [1.89, 2.27, 2.27]}, "guest_Voronoi_volume_A3": 9.2, "largest_move_of_the_host_A": 0.36, "guest_Bader_charge_e": -2.46, "above_the_lowest_eV": 0.48}}], "at_the_interface": [{"form": "interstitial, 0.4 Å from the plane", "such_places_per_nm2": 1.7, "r²SCAN": {"nearest_site_of_the_clean_cell_A": 1.46, "guest_to_neighbours_A": {"Si": [1.77, 1.81, 1.83], "Ti": [2.1]}, "guest_Voronoi_volume_A3": 10.4, "largest_move_of_the_host_A": 0.51, "guest_Bader_charge_e": -2.69, "segregation_energy_eV": -1.9}}, {"form": "interstitial, 0.5 Å from the plane", "such_places_per_nm2": 1.7, "r²SCAN": {"nearest_site_of_the_clean_cell_A": 1.58, "guest_to_neighbours_A": {"Si": [1.81, 1.89, 1.89, 2.03], "Ti": [2.4]}, "guest_Voronoi_volume_A3": 9.8, "largest_move_of_the_host_A": 0.42, "guest_Bader_charge_e": -2.81, "segregation_energy_eV": -1.86}}, {"form": "interstitial, 2.5 Å from the plane", "such_places_per_nm2": 1.7, "r²SCAN": {"nearest_site_of_the_clean_cell_A": 1.33, "guest_to_neighbours_A": {"Si": [1.82, 1.84, 1.88], "Ti": [2.26, 2.34, 2.68]}, "guest_Voronoi_volume_A3": 9.4, "largest_move_of_the_host_A": 0.5, "guest_Bader_charge_e": -2.71, "segregation_energy_eV": -1.37}}, {"form": "interstitial, 0.5 Å from the plane", "such_places_per_nm2": 1.7, "r²SCAN": {"nearest_site_of_the_clean_cell_A": 1.43, "guest_to_neighbours_A": {"Si": [1.79, 1.8, 1.91], "Ti": [2.07]}, "guest_Voronoi_volume_A3": 10.2, "largest_move_of_the_host_A": 0.36, "guest_Bader_charge_e": -2.65, "segregation_energy_eV": -1.14}}, {"form": "interstitial, 1.7 Å from the plane", "such_places_per_nm2": 1.7, "r²SCAN": {"nearest_site_of_the_clean_cell_A": 1.35, "guest_to_neighbours_A": {"Si": [1.86, 1.89, 1.99, 2.02], "Ti": [2.41, 2.42]}, "guest_Voronoi_volume_A3": 9.6, "largest_move_of_the_host_A": 0.63, "guest_Bader_charge_e": -2.72, "segregation_energy_eV": -1.05}}, {"form": "interstitial, 0.5 Å from the plane", "such_places_per_nm2": 1.7, "r²SCAN": {"nearest_site_of_the_clean_cell_A": 1.62, "guest_to_neighbours_A": {"Si": [1.81, 1.95, 1.99], "Ti": [1.99, 2.01]}, "guest_Voronoi_volume_A3": 9.2, "largest_move_of_the_host_A": 0.46, "guest_Bader_charge_e": -2.55, "segregation_energy_eV": -0.97}}], "lowest_form": {"segregation_energy_eV": {"r²SCAN": -1.9, "RPBE": -1.79}, "agreement": "The methods agree on the sign. In r²SCAN and RPBE the interface binds the guest. They span 0.11 eV, or 6% of the largest."}, "cohesion": {"method": "The cell is parted between its two materials by 13 Å of vacuum, with a dipole correction, and relaxed. The change in the work of separation is the guest's energy on the faces less that in its lowest form at the interface (Rice and Wang's measure), so a positive one strengthens it and a negative one embrittles it. This is ideal brittle parting, with no plasticity, and it matters only as far as the guest gathers there. r²SCAN relaxed 7 of the potential's forms on the faces. The two materials stay joined at the cell's second interface.", "lab_check": "This sort missed its lab check, of the sign of a guest's effect on adhesion. With the guest in the lowest form that counted on either face, r²SCAN (in some cases r²SCAN+rVV10) had the right sign in 12 of 13 cases where it lowers a measured adhesion, and in 6 of 11 where it raises one (3 of 11 before we found values on oxides' faces unsound, and stopped counting them). With the guest kept on the wire's face those were 9 of 13 and 9 of 11. Most of the measurements are loose, and a bare face can be far more reactive than a real one.", "doubts": ["Some of these results are doubtful; see the notes after them."], "with_the_guest_on_the_face_of_the_wire": {"form": "added, 0.2 Å beneath the outermost plane of the face of TiSi2, near a site of Si, whose atom it has pushed out", "r²SCAN": {"site_without_the_guest": {"neighbours": "1 Si at a mean 2.39 Å and 4 Ti at a mean 2.62 Å"}, "guest_to_the_pushed_atom_A": 4.37, "guest_off_that_site_A": 1.0, "guest_to_neighbours_A": {"Si": [1.82], "Ti": [2.05, 2.14, 2.23, 2.33]}, "largest_move_of_the_host_but_for_the_pushed_atom_A": 1.08, "guest_Bader_charge_e": -2.22, "change_in_work_function_eV": 0.17, "segregation_energy_eV": -2.22}, "change_in_work_of_separation_eV_per_guest": {"r²SCAN": -0.33, "RPBE": -0.33}, "at_this_coverage": {"r²SCAN": {"J_m2": -0.09, "percent_of_the_clean_work": -3.2}}, "agreement": "The methods agree on the sign. In r²SCAN and RPBE it lowers the work of separation of the interface. They span 0.00 eV, or 0% of the largest."}, "with_the_guest_on_the_face_of_the_other_material": {"form": "added, 0.8 Å beyond the outermost plane of the face of SiC", "r²SCAN": {"guest_to_neighbours_A": {"C": [1.66], "Si": [1.93, 1.93, 1.93]}, "largest_move_of_the_host_A": 0.33, "guest_Bader_charge_e": -1.69, "change_in_work_function_eV": 0.01, "segregation_energy_eV": -1.0}, "change_in_work_of_separation_eV_per_guest": {"r²SCAN": 0.9, "RPBE": 0.42}, "at_this_coverage": {"r²SCAN": {"J_m2": 0.24, "percent_of_the_clean_work": 8.6}}, "agreement": "The methods agree on the sign. In r²SCAN and RPBE it raises the work of this parting, which isn't the easiest. They span 0.48 eV, or 53% of the largest."}, "notes_on_the_results": {"doubts": ["In a form that counts on the faces, the pushed Si atom lies 4.4 Å from the guest. So they're nearly two separate defects, which may gain more by parting further than was allowed.", "In r²SCAN, PBEsol and RPBE, on the faces, the cell without the guest is magnetic, and the guest can change its moments."]}}, "structure": {"about": "The lowest form at the interface, relaxed in r²SCAN, in Å, from the guest outwards. The interface is normal to z.", "cell": [[7.115, 4.132, 0.0], [-7.158, 4.132, 0.0], [-0.29, -1.287, 25.18]], "atoms": "C 0.00 0.00 0.00; Si 0.16 0.00 1.76; Si 1.49 0.27 -1.00; Si -1.11 -1.16 -0.87; Ti -0.98 1.64 -0.89; C -1.54 -0.59 2.31; C 0.51 1.77 2.32; C 1.57 -1.17 2.26; Si -1.18 0.29 -3.00; Si -3.21 0.17 -0.69; Si 1.50 2.92 -0.63; Si -1.84 -2.31 1.57; Si -2.88 0.59 1.65; Si 1.91 -2.68 -0.76; Si 1.16 -1.06 -2.99; Si -0.86 2.86 1.59; Si 1.29 -2.93 1.60; Si 2.16 2.39 1.64; Ti 1.21 1.79 -2.96; Si 3.28 -0.63 1.57; Ti -0.50 -3.80 -0.49; Ti -1.19 -2.40 -3.01; Ti 3.71 1.67 -0.69; C -0.47 -3.55 2.10; C -2.56 2.36 2.29; Si 4.13 -0.85 -0.75; C 3.57 1.19 2.16; Si -1.16 3.19 -2.86; Si -1.55 -0.58 4.16; Si 0.49 1.79 4.16; Si 1.55 -1.17 4.14; Si 3.58 0.33 -2.88; Si -3.46 -1.02 -2.91; Ti -3.56 1.71 -2.81; C -0.17 -1.76 4.72; C -1.22 1.20 4.77; C -4.58 0.00 2.29; C 1.86 0.61 4.74; Ti 0.02 -0.33 -5.12; Si -0.49 -3.53 4.07; Si -2.57 2.38 4.14; Si 3.55 1.20 4.09; Si -0.07 2.41 -5.05; Si -2.35 1.07 -5.03; Si 2.41 1.02 -5.04; Si 2.37 -1.75 -5.02; C -3.24 -1.18 4.75; Si -2.39 -1.73 -5.09; Si 0.07 -3.06 -5.09; C 2.90 -2.34 4.77; Si -4.60 0.02 4.15; Si -6.07 0.49 -2.82; C 4.92 0.03 4.71; Si -0.19 -1.75 6.61; Si -1.23 1.22 6.64; Si 1.84 0.62 6.61; Ti -4.79 -0.35 -4.97; Ti 4.78 -0.34 -5.03; C 0.13 0.03 7.22; Si 0.08 1.07 -7.18; Si 0.03 -1.75 -7.19; Si -3.24 -1.15 6.63; Ti -2.32 -0.34 -7.17; Ti 2.42 -0.36 -7.17; Si 2.89 -2.32 6.64; C -2.92 0.61 7.26; C -1.88 -2.33 7.26; C -0.89 3.00 7.23; C 1.18 -2.91 7.24; Si 2.38 2.39 -7.13; Si -2.37 2.39 -7.15; C -6.30 -0.56 4.74; C 2.16 2.40 7.22; C 3.20 -0.53 7.23; Ti 0.04 3.77 -7.18; Si 4.91 0.04 6.61; Si -4.68 1.03 -7.14; Si 4.81 1.03 -7.16; Si 0.13 0.06 9.09; Si -6.32 -0.54 6.62; Si -1.09 -1.08 -9.27; Si 1.19 0.30 -9.32; Ti -1.16 1.65 -9.28; Si 1.17 -2.89 9.11; Si -1.90 -2.32 9.15; Si -2.94 0.66 9.15; Si -0.93 3.00 9.12; Ti 1.25 -2.46 -9.27; Si 3.21 -0.54 9.12; Si 1.26 3.05 -9.31; C 1.47 -1.08 9.72; C 0.46 1.80 9.71; C -1.57 -0.57 9.79; Si -3.58 0.30 -9.26; Si 3.63 -1.09 -9.26; Ti 3.59 1.71 -9.26; C -0.50 -3.49 9.78; C 3.53 1.27 9.79; Si -4.97 -1.71 9.07; C 4.55 -1.71 9.64; C -4.66 0.07 9.79; Si 5.96 0.32 -9.27; Si -1.12 0.17 -11.42; Si 1.31 -1.07 -11.39; Ti -0.15 -1.79 11.52; Si -0.18 1.57 11.58; Ti 1.26 1.67 -11.55; Si -1.08 3.10 -11.28; Ti -1.18 -2.45 -11.44; Si 2.13 -0.83 11.61; Si 3.58 0.25 -11.28; Si -1.98 -0.05 11.70; Si -3.45 -1.00 -11.41; Ti -3.41 1.64 -11.42; Si 2.24 -3.26 11.68; Si 3.97 0.77 11.68; Si -0.21 -4.30 11.69; Ti -5.01 -1.64 11.62; Ti 4.55 -1.71 11.83; Si -5.91 0.28 -11.37"}, "notes_on_the_results": {"doubts": ["In PBEsol, at the interface, there's no value. Another form or spin state lies over 0.05 eV below r²SCAN's lowest there, in that method."]}, "run_times": ["relaxations with the learned potential PET-MAD, which propose the guest's sites, 4 runs (96 to 119 atoms): 152 to 286 s each on 16 vCPUs (AMD EPYC).", "r²SCAN relaxation, 31 runs (96 to 120 atoms): 55 to 952 s each on 8 vCPUs (AMD EPYC, Intel Xeon).", "r²SCAN single point, with a search for lower electronic states, in the DFT code, 10 runs (96 to 120 atoms): 285 to 656 s each on 8 vCPUs (AMD EPYC, Intel Xeon).", "PBEsol stresses of the perfect crystal, for its lattice, in the DFT code (6 atoms): 76 s on 16 vCPUs (AMD EPYC).", "PBEsol single point, with a search for lower electronic states, in the DFT code, 4 runs (96 to 120 atoms): 188 to 421 s each on 8 vCPUs (AMD EPYC, Intel Xeon).", "RPBE stresses of the perfect crystal, for its lattice, in the DFT code (6 atoms): 59 s on 16 vCPUs (AMD EPYC).", "RPBE single point, with a search for lower electronic states, in the DFT code, 4 runs (96 to 120 atoms): 163 to 227 s each on 8 vCPUs (AMD EPYC).", "r²SCAN single point, with a search for lower electronic states, in the DFT code, 4 runs (119 to 120 atoms): 42 to 60 s each on one H200.", "r²SCAN single point, with a search for lower electronic states, in the DFT code, 2 runs (120 atoms): 41 to 50 s each on one H100.", "PBEsol single point, with a search for lower electronic states, in the DFT code (120 atoms): 53 s on one H100.", "PBEsol single point, with a search for lower electronic states, in the DFT code, 2 runs (119 to 120 atoms): 26 to 30 s each on one H200.", "RPBE single point, with a search for lower electronic states, in the DFT code (120 atoms): 36 s on one H100.", "RPBE single point, with a search for lower electronic states, in the DFT code, 2 runs (119 to 120 atoms): 27 to 33 s each on one H200."]}